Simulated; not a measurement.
{"series": "Pairs of In on a site of Zn with a defect on a site of Se in zinc-blende ZnSe, at the charge 0", "what_changes": "the partner", "about": "These values are gathered from the members' own records, and the series may have further members that aren't given here. A pair of members is compared in the methods that have both. The methods disagree on it if two put it in opposite orders, each by more than any stated margin, and it's otherwise too close to tell if one is within that margin. Signs are counted likewise. A percentage is null where the mean size is within the margin. Agreement between methods doesn't show that they're right.", "quantities": [{"quantity": "the relaxation volume, in Å³", "methods_and_checks": ["Plane-wave PAW DFT, from supercells' stresses, with each method on its own lattice. Against measurements, and as a share of their mean size, HSE06 missed the volumes of 12 dopants in Si, Ge, GaAs and diamond by 20% on average, the pressure shifts of 16 levels in Si, Ge, GaAs and InP by 19%, and the traceless dipoles of 6 defects in Si and diamond by 26%, with every clear sign right. Most of those levels' shifts are largely the band's own. No other host was checked, and so no oxide or nitride."], "members": [{"member": "Cl on a site of Se", "HSE06": 12.5, "DD-r²SCAN": 11.4, "r²SCAN": 11.9}, {"member": "N on a site of Se", "HSE06": -19.1, "DD-r²SCAN": -18.0, "r²SCAN": -17.2}], "agreement": {"margin": 0.7, "all methods": {"on_each_member's_sign": {"agree": 2, "disagree": 0}, "on_each_pair's_order": {"agree": 1, "disagree": 0}}, "DD-r²SCAN against HSE06": {"on_each_member's_sign": {"agree": 2, "disagree": 0}, "on_each_pair's_order": {"agree": 1, "disagree": 0}, "mean_difference": 0.0, "mean_absolute_difference_as_percent_of_the_mean_size": 7.0, "mean_absolute_difference_in_changes_between_members_as_percent_of_their_mean_size": 7.0}, "r²SCAN against HSE06": {"on_each_member's_sign": {"agree": 2, "disagree": 0}, "on_each_pair's_order": {"agree": 1, "disagree": 0}, "mean_difference": 0.65, "mean_absolute_difference_as_percent_of_the_mean_size": 7.9, "mean_absolute_difference_in_changes_between_members_as_percent_of_their_mean_size": 7.9}}}]}